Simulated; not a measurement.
{"formula": "V3SCl7", "space_group": "Cm", "property": "altermagnetism and spin splitting", "method": {"name": "r²SCAN+U+rVV10 (U = 1 eV on V)", "program": "dft", "known_error": "Its classing of a given order agreed with a second analysis for all 137 antiferromagnets in our tests, so it is as sure as the calculated order and structure."}, "notes": ["These values belong to the calculated collinear order, which may well not be the real one, and another order would have others.", "The remaining notes are on the crystal's structure and ground state.", "In our tests on five chlorides and bromides, the gap in r²SCAN with a U was up to 1.5 eV too narrow.", "r²SCAN+U+rVV10 can choose the wrong magnetic order, or give one to a crystal that really has none.", "With a U, an order of the d orbitals can distort a crystal far more than it really does."], "values": {"is_altermagnet": false, "largest_spin_moment_within_a_sphere_μB": 1.71}, "structure": {"cell": {"a": 12.144, "b": 6.902, "c": 5.75, "beta": 90.56}, "sites": [["V", "2a", 0, 0, 0], ["V", "4b", 0.2432, 0.2386, 0.9935], ["S", "2a", 0.1629, 0, 0.7597], ["Cl", "2a", 0.3237, 0, 0.2411], ["Cl", "2a", 0.6653, 0, 0.7736], ["Cl", "2a", 0.8286, 0, 0.2412], ["Cl", "4b", 0.0815, 0.242, 0.2354], ["Cl", "4b", 0.4111, 0.2568, 0.775]], "relaxed_in": "r²SCAN+U+rVV10 (U = 1 eV on V)", "starting_structure": "a calculated one from the Alexandria database"}, "ground_state": {"method": "r²SCAN+U+rVV10", "program": "dft", "energy_above_hull_meV_per_atom": 29, "magnetic_order": "antiferromagnetic"}, "notes_on_the_results": {"notes": ["In the calculated order, spins are parallel out to 3.29 Å, and opposed in all of the V1–V2 pairs at 3.38 Å and in all at 3.59 Å. An element's sites are numbered as they come in the structure. The real crystal's pattern can be another.", "It isn't an altermagnet, since a translation takes one spin's atoms to the other's, which makes the two spins' bands the same at every k-point. None of the orders that were searched is one.", "The remaining notes are on the crystal's structure and ground state.", "The crystal's relaxation began in space group P3m1 with 11 atoms in the primitive cell, and didn't keep that symmetry."]}}